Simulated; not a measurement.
{"material": "amorphous Zr₀.₆Ti₀.₄O₂ on 4H-SiC", "family": "amorphous insulators on GaN and silicon carbide", "design": {"channel": "4H-SiC", "host": "Zr", "guest": "Ti", "share": 0.4, "nitrogen": 0}, "what": "one periodic stack of amorphous Zr₀.₆Ti₀.₄O₂ and 4H-SiC(0001), with two interfaces", "formula": "Ti12Zr18C120H24O72Si120", "method": "Quenched from the melt with the learned potential PET-MAD, and partly relaxed in r²SCAN with the channel's inner planes held. The barriers use this stack's line-up, HSE06 edges for the channel, and dielectric-dependent PBE0 edges for the vibrating glass. The channel is two mirrored halves, whose backs are capped with hydrogen and face each other across a gap.", "check_against_measurements": {"summary": "Barriers for holes were compared with 18 photoemission values from three groups, mostly of simple oxides on GaN. A change of insulator within one group's values was 0.63 eV off, against 1.03 eV for predicting no change, but among the metal oxides alone it was hardly better than predicting no change. Barriers for electrons failed the same check (1.6 eV off, no better than no change), and oxynitrides, the interface's own dipole and the other properties are unchecked.", "properties": {"barrier for holes": {"bar": "missed, with an error in a change of 0.63 eV, where 0.5 was allowed and predicting no change gives 1.03", "least_change_taken_as_resolved": "0.65 eV"}}, "failed": {"barrier for electrons": "an error in a change of 1.63 eV, against a bar of 0.50 and 1.60 for predicting no change"}}, "known_limit": "Against 12 measured cases on GaN and SiC, ten of this method's conduction edges were within about 0.8 eV, as often high as low. MgO's was about 3 eV too low, and that of an oxide of Al and Ti 1.5 eV too high. So a change in the barrier for electrons between insulators was no better than predicting none.", "caveats": ["By our own rule, a cell is partly crystallised if its cations' strongest Bragg peak is over half a perfect crystal's. Glassy ones have 0.15 to 0.4 of it, and some lie between.", "The hybrid's gaps of these glasses can miss those of real films by about 2 eV either way. Silica's is 9.9 eV against a measured 8.9 (Afanas'ev and Stesmans, 2000), and MgO's barriers on GaN are 2.3 eV for holes and 0.1 for electrons, against a measured 1.2 and 2.8 (Supardan and colleagues, 2019)."], "quench_ps": 13.8, "partly_crystallised": false, "strongest_bragg_peak_of_the_cations": 0.288, "barriers_ev": {"electrons": -0.159, "holes": 2.012}, "r2scan_gap_at_one_k_point_ev": 1.948, "largest_force_left_ev_angstrom": 0.103, "structure_from_learned_potential": {"lattice_angstrom": [[9.228, 5.328, 0.0], [-9.228, 5.328, 0.0], [0.0, 0.0, 43.322]], "sites_fractional": [["Si", 0.995, 0.4969, 0.6327], ["Si", 0.1657, 0.834, 0.6315], ["Si", 0.9967, 0.9966, 0.6333], ["Si", 0.1663, 0.3347, 0.6338], ["Si", 0.3349, 0.671, 0.6336], ["Si", 0.3347, 0.1619, 0.635], ["Si", 0.4995, 0.4996, 0.6329], ["Si", 0.6652, 0.8329, 0.6329], ["Si", 0.4985, 0.9997, 0.632], ["Si", 0.6667, 0.3338, 0.6323], ["Si", 0.8345, 0.6654, 0.631], ["Si", 0.8333, 0.1682, 0.6324], ["C", 0.1644, 0.6648, 0.6191], ["C", 0.3332, 0.9995, 0.6175], ["C", 0.1676, 0.1659, 0.6206], ["C", 0.3329, 0.5012, 0.6192], ["C", 0.5008, 0.8345, 0.6179], ["C", 0.4979, 0.3312, 0.6191], ["C", 0.6662, 0.6667, 0.6184], ["C", 0.8321, 0.9999, 0.6186], ["C", 0.666, 0.1669, 0.6182], ["C", 0.8317, 0.498, 0.6172], ["C", 0.9993, 0.8336, 0.6173], ["C", 0.0006, 0.3336, 0.6179], ["Si", 0.1662, 0.666, 0.5749], ["Si", 0.3334, 0.0003, 0.5744], ["Si", 0.1671, 0.1666, 0.5756], ["Si", 0.333, 0.5002, 0.5751], ["Si", 0.5002, 0.8336, 0.5745], ["Si", 0.4992, 0.3325, 0.575], ["Si", 0.6663, 0.6667, 0.5746], ["Si", 0.833, 0.9999, 0.5748], ["Si", 0.6666, 0.1667, 0.5745], ["Si", 0.833, 0.4993, 0.5741], ["Si", 0.9999, 0.8337, 0.5742], ["Si", 0.0003, 0.3335, 0.5746], ["C", 0.1667, 0.5, 0.56], ["C", 0.3333, 0.8333, 0.56], ["C", 0.1667, 1.0, 0.56], ["C", 0.3333, 0.3333, 0.56], ["C", 0.5, 0.6667, 0.56], ["C", 0.5, 0.1667, 0.56], ["C", 0.6667, 0.5, 0.56], ["C", 0.8333, 0.8333, 0.56], ["C", 0.6667, 1.0, 0.56], ["C", 0.8333, 0.3333, 0.56], ["C", 0.0, 0.6667, 0.56], ["C", 0.0, 0.1667, 0.56], ["Si", 0.1667, 0.5, 0.5163], ["Si", 0.3333, 0.8333, 0.5163], ["Si", 0.1667, 1.0, 0.5163], ["Si", 0.3333, 0.3333, 0.5163], ["Si", 0.5, 0.6667, 0.5163], ["Si", 0.5, 0.1667, 0.5163], ["Si", 0.6667, 0.5, 0.5163], ["Si", 0.8333, 0.8333, 0.5163], ["Si", 0.6667, 1.0, 0.5163], ["Si", 0.8333, 0.3333, 0.5163], ["Si", 0.0, 0.6667, 0.5163], ["Si", 0.0, 0.1667, 0.5163], ["C", 0.1667, 0.6667, 0.5018], ["C", 0.3333, 0.0, 0.5018], ["C", 0.1667, 0.1667, 0.5018], ["C", 0.3333, 0.5, 0.5018], ["C", 0.5, 0.8333, 0.5018], ["C", 0.5, 0.3333, 0.5018], ["C", 0.6667, 0.6667, 0.5018], ["C", 0.8333, 0.0, 0.5018], ["C", 0.6667, 0.1667, 0.5018], ["C", 0.8333, 0.5, 0.5018], ["C", 0.0, 0.8333, 0.5018], ["C", 0.0, 0.3333, 0.5018], ["Si", 0.1667, 0.6667, 0.4582], ["Si", 0.3333, 0.0, 0.4582], ["Si", 0.1667, 0.1667, 0.4582], ["Si", 0.3333, 0.5, 0.4582], ["Si", 0.5, 0.8333, 0.4582], ["Si", 0.5, 0.3333, 0.4582], ["Si", 0.6667, 0.6667, 0.4582], ["Si", 0.8333, 0.0, 0.4582], ["Si", 0.6667, 0.1667, 0.4582], ["Si", 0.8333, 0.5, 0.4582], ["Si", 0.0, 0.8333, 0.4582], ["Si", 0.0, 0.3333, 0.4582], ["C", 1.0, 0.5, 0.4438], ["C", 0.1667, 0.8333, 0.4438], ["C", 0.0, 0.0, 0.4438], ["C", 0.1667, 0.3333, 0.4438], ["C", 0.3333, 0.6667, 0.4438], ["C", 0.3333, 0.1667, 0.4438], ["C", 0.5, 0.5, 0.4438], ["C", 0.6667, 0.8333, 0.4438], ["C", 0.5, 1.0, 0.4438], ["C", 0.6667, 0.3333, 0.4438], ["C", 0.8333, 0.6667, 0.4438], ["C", 0.8333, 0.1667, 0.4438], ["Si", 1.0, 0.5, 0.4001], ["Si", 0.1667, 0.8333, 0.4001], ["Si", 0.0, 0.0, 0.4001], ["Si", 0.1667, 0.3333, 0.4001], ["Si", 0.3333, 0.6667, 0.4001], ["Si", 0.3333, 0.1667, 0.4001], ["Si", 0.5, 0.5, 0.4001], ["Si", 0.6667, 0.8333, 0.4001], ["Si", 0.5, 1.0, 0.4001], ["Si", 0.6667, 0.3333, 0.4001], ["Si", 0.8333, 0.6667, 0.4001], ["Si", 0.8333, 0.1667, 0.4001], ["C", 0.1667, 0.6667, 0.3855], ["C", 0.3333, 0.0, 0.3855], ["C", 0.1667, 0.1667, 0.3855], ["C", 0.3333, 0.5, 0.3855], ["C", 0.5, 0.8333, 0.3855], ["C", 0.5, 0.3333, 0.3855], ["C", 0.6667, 0.6667, 0.3855], ["C", 0.8333, 0.0, 0.3855], ["C", 0.6667, 0.1667, 0.3855], ["C", 0.8333, 0.5, 0.3855], ["C", 0.0, 0.8333, 0.3855], ["C", 0.0, 0.3333, 0.3855], ["H", 0.1667, 0.6667, 0.3608], ["H", 0.3333, 0.0, 0.3608], ["H", 0.1667, 0.1667, 0.3608], ["H", 0.3333, 0.5, 0.3608], ["H", 0.5, 0.8333, 0.3608], ["H", 0.5, 0.3333, 0.3608], ["H", 0.6667, 0.6667, 0.3608], ["H", 0.8333, 0.0, 0.3608], ["H", 0.6667, 0.1667, 0.3608], ["H", 0.8333, 0.5, 0.3608], ["H", 0.0, 0.8333, 0.3608], ["H", 0.0, 0.3333, 0.3608], ["Si", 0.9987, 0.5021, 0.9997], ["Si", 0.1654, 0.8373, 0.0003], ["Si", 0.0029, 0.0062, 0.0013], ["Si", 0.1684, 0.3434, 0.9978], ["Si", 0.3353, 0.6721, 0.9991], ["Si", 0.3351, 0.1714, 0.0018], ["Si", 0.5008, 0.5035, 0.0007], ["Si", 0.6654, 0.8343, 0.9993], ["Si", 0.5008, 0.0074, 0.9981], ["Si", 0.6673, 0.3361, 0.9997], ["Si", 0.8335, 0.6716, 0.0007], ["Si", 0.8382, 0.17, 0.0002], ["C", 0.1664, 0.6697, 0.0136], ["C", 0.3335, 0.0022, 0.0145], ["C", 0.1681, 0.1747, 0.0138], ["C", 0.3341, 0.5049, 0.0143], ["C", 0.5008, 0.8396, 0.0132], ["C", 0.5025, 0.3372, 0.0151], ["C", 0.6675, 0.6701, 0.015], ["C", 0.8335, 0.0016, 0.0141], ["C", 0.6694, 0.1695, 0.0138], ["C", 0.8333, 0.5037, 0.014], ["C", 0.0004, 0.838, 0.0152], ["C", 0.0015, 0.3373, 0.0146], ["Si", 0.1667, 0.667, 0.0577], ["Si", 0.3336, 0.9999, 0.0581], ["Si", 0.1669, 0.1687, 0.0579], ["Si", 0.333, 0.5006, 0.0578], ["Si", 0.5, 0.8346, 0.0574], ["Si", 0.5008, 0.3342, 0.0583], ["Si", 0.6668, 0.6673, 0.0582], ["Si", 0.833, 0.0, 0.058], ["Si", 0.667, 0.1668, 0.0577], ["Si", 0.8332, 0.5004, 0.0579], ["Si", 0.0, 0.8341, 0.0585], ["Si", 0.0005, 0.3341, 0.058], ["C", 0.1667, 0.5, 0.0725], ["C", 0.3333, 0.8333, 0.0725], ["C", 0.1667, 1.0, 0.0725], ["C", 0.3333, 0.3333, 0.0725], ["C", 0.5, 0.6667, 0.0725], ["C", 0.5, 0.1667, 0.0725], ["C", 0.6667, 0.5, 0.0725], ["C", 0.8333, 0.8333, 0.0725], ["C", 0.6667, 1.0, 0.0725], ["C", 0.8333, 0.3333, 0.0725], ["C", 0.0, 0.6667, 0.0725], ["C", 0.0, 0.1667, 0.0725], ["Si", 0.1667, 0.5, 0.1162], ["Si", 0.3333, 0.8333, 0.1162], ["Si", 0.1667, 1.0, 0.1162], ["Si", 0.3333, 0.3333, 0.1162], ["Si", 0.5, 0.6667, 0.1162], ["Si", 0.5, 0.1667, 0.1162], ["Si", 0.6667, 0.5, 0.1162], ["Si", 0.8333, 0.8333, 0.1162], ["Si", 0.6667, 1.0, 0.1162], ["Si", 0.8333, 0.3333, 0.1162], ["Si", 0.0, 0.6667, 0.1162], ["Si", 0.0, 0.1667, 0.1162], ["C", 0.1667, 0.6667, 0.1308], ["C", 0.3333, 0.0, 0.1308], ["C", 0.1667, 0.1667, 0.1308], ["C", 0.3333, 0.5, 0.1308], ["C", 0.5, 0.8333, 0.1308], ["C", 0.5, 0.3333, 0.1308], ["C", 0.6667, 0.6667, 0.1308], ["C", 0.8333, 0.0, 0.1308], ["C", 0.6667, 0.1667, 0.1308], ["C", 0.8333, 0.5, 0.1308], ["C", 0.0, 0.8333, 0.1308], ["C", 0.0, 0.3333, 0.1308], ["Si", 0.1667, 0.6667, 0.1744], ["Si", 0.3333, 0.0, 0.1744], ["Si", 0.1667, 0.1667, 0.1744], ["Si", 0.3333, 0.5, 0.1744], ["Si", 0.5, 0.8333, 0.1744], ["Si", 0.5, 0.3333, 0.1744], ["Si", 0.6667, 0.6667, 0.1744], ["Si", 0.8333, 0.0, 0.1744], ["Si", 0.6667, 0.1667, 0.1744], ["Si", 0.8333, 0.5, 0.1744], ["Si", 0.0, 0.8333, 0.1744], ["Si", 0.0, 0.3333, 0.1744], ["C", 1.0, 0.5, 0.1888], ["C", 0.1667, 0.8333, 0.1888], ["C", 0.0, 0.0, 0.1888], ["C", 0.1667, 0.3333, 0.1888], ["C", 0.3333, 0.6667, 0.1888], ["C", 0.3333, 0.1667, 0.1888], ["C", 0.5, 0.5, 0.1888], ["C", 0.6667, 0.8333, 0.1888], ["C", 0.5, 1.0, 0.1888], ["C", 0.6667, 0.3333, 0.1888], ["C", 0.8333, 0.6667, 0.1888], ["C", 0.8333, 0.1667, 0.1888], ["Si", 1.0, 0.5, 0.2325], ["Si", 0.1667, 0.8333, 0.2325], ["Si", 0.0, 0.0, 0.2325], ["Si", 0.1667, 0.3333, 0.2325], ["Si", 0.3333, 0.6667, 0.2325], ["Si", 0.3333, 0.1667, 0.2325], ["Si", 0.5, 0.5, 0.2325], ["Si", 0.6667, 0.8333, 0.2325], ["Si", 0.5, 1.0, 0.2325], ["Si", 0.6667, 0.3333, 0.2325], ["Si", 0.8333, 0.6667, 0.2325], ["Si", 0.8333, 0.1667, 0.2325], ["C", 0.1667, 0.6667, 0.247], ["C", 0.3333, 0.0, 0.247], ["C", 0.1667, 0.1667, 0.247], ["C", 0.3333, 0.5, 0.247], ["C", 0.5, 0.8333, 0.247], ["C", 0.5, 0.3333, 0.247], ["C", 0.6667, 0.6667, 0.247], ["C", 0.8333, 0.0, 0.247], ["C", 0.6667, 0.1667, 0.247], ["C", 0.8333, 0.5, 0.247], ["C", 0.0, 0.8333, 0.247], ["C", 0.0, 0.3333, 0.247], ["H", 0.1667, 0.6667, 0.2717], ["H", 0.3333, 0.0, 0.2717], ["H", 0.1667, 0.1667, 0.2717], ["H", 0.3333, 0.5, 0.2717], ["H", 0.5, 0.8333, 0.2717], ["H", 0.5, 0.3333, 0.2717], ["H", 0.6667, 0.6667, 0.2717], ["H", 0.8333, 0.0, 0.2717], ["H", 0.6667, 0.1667, 0.2717], ["H", 0.8333, 0.5, 0.2717], ["H", 0.0, 0.8333, 0.2717], ["H", 0.0, 0.3333, 0.2717], ["O", 0.4125, 0.6288, 0.7262], ["Zr", 0.6773, 0.0061, 0.8723], ["Zr", 0.5565, 0.6605, 0.9309], ["O", 0.844, 0.6877, 0.9623], ["O", 0.6464, 0.2686, 0.9046], ["O", 0.6631, 0.8327, 0.6714], ["Zr", 0.4705, 0.9796, 0.8184], ["O", 0.8538, 0.0187, 0.7817], ["O", 0.482, 0.1369, 0.7899], ["Zr", 0.3852, 0.7075, 0.8712], ["O", 0.8002, 0.2624, 0.7755], ["O", 0.1677, 0.8478, 0.6688], ["O", 0.3767, 0.1318, 0.73], ["O", 0.3887, 0.3375, 0.7899], ["Zr", 0.8349, 0.7862, 0.8725], ["O", 0.8152, 0.1292, 0.9061], ["O", 0.4527, 0.4172, 0.7356], ["O", 0.0037, 0.8079, 0.8458], ["Zr", 0.4778, 0.8432, 0.7032], ["O", 0.113, 0.0244, 0.7894], ["Ti", 0.5333, 0.5668, 0.7096], ["O", 0.8132, 0.9475, 0.8509], ["Ti", 0.2827, 0.1987, 0.8864], ["O", 0.0117, 0.7195, 0.7201], ["O", 0.5058, 0.5133, 0.9635], ["O", 0.1447, 0.8386, 0.9625], ["O", 0.1487, 0.2945, 0.7564], ["O", 0.9782, 0.4837, 0.8227], ["Ti", 0.0244, 0.8365, 0.8025], ["Zr", 0.3405, 0.4843, 0.765], ["O", 0.2177, 0.5863, 0.7729], ["O", 0.0138, 0.7851, 0.9023], ["O", 0.9824, 0.9798, 0.6709], ["O", 0.2402, 0.0722, 0.856], ["O", 0.573, 0.9286, 0.7846], ["O", 0.4418, 0.3138, 0.9143], ["O", 0.5807, 0.0656, 0.7217], ["O", 0.3327, 0.6702, 0.9614], ["O", 0.4997, 0.499, 0.6707], ["O", 0.9889, 0.4709, 0.7275], ["Zr", 0.5514, 0.4749, 0.8211], ["Ti", 0.6007, 0.4081, 0.8874], ["O", 0.3464, 0.1748, 0.9645], ["Zr", 0.2065, 0.8782, 0.875], ["O", 0.2237, 0.7058, 0.8951], ["Ti", 0.9515, 0.0941, 0.9275], ["Zr", 0.689, 0.8276, 0.8065], ["O", 0.2733, 0.5725, 0.8354], ["O", 0.4427, 0.9477, 0.8698], ["O", 0.2513, 0.8173, 0.8279], ["Zr", 0.1776, 0.5258, 0.9305], ["O", 0.6825, 0.6001, 0.9021], ["Zr", 0.8231, 0.3107, 0.9319], ["Ti", 0.993, 0.8334, 0.9414], ["O", 0.667, 0.6722, 0.8426], ["Zr", 0.9964, 0.3132, 0.699], ["O", 0.972, 0.4796, 0.6708], ["Ti", 0.4944, 0.2795, 0.7637], ["Ti", 0.12, 0.6614, 0.743], ["O", 0.1627, 0.3608, 0.9601], ["Zr", 0.7728, 0.3409, 0.814], ["O", 0.7297, 0.6606, 0.7185], ["Ti", 0.0358, 0.0996, 0.7619], ["O", 0.3526, 0.6962, 0.6706], ["O", 0.4973, 0.0321, 0.9603], ["O", 0.0081, 0.0084, 0.9626], ["O", 0.6932, 0.4296, 0.8491], ["O", 0.6741, 0.1411, 0.8371], ["O", 0.9919, 0.4916, 0.9617], ["O", 0.6597, 0.4209, 0.789], ["Zr", 0.831, 0.8845, 0.7055], ["O", 0.6477, 0.3448, 0.7269], ["O", 0.6566, 0.8218, 0.9618], ["O", 0.3455, 0.1456, 0.6732], ["O", 0.0366, 0.9757, 0.7298], ["O", 0.9055, 0.1233, 0.7254], ["O", 0.6684, 0.3367, 0.6707], ["O", 0.1562, 0.3412, 0.672], ["O", 0.8436, 0.7705, 0.7935], ["Zr", 0.7241, 0.0762, 0.7546], ["O", 0.36, 0.5577, 0.906], ["O", 0.4338, 0.3649, 0.8604], ["O", 0.6677, 0.3271, 0.9619], ["O", 0.9942, 0.4166, 0.9066], ["O", 0.8731, 0.9088, 0.9138], ["O", 0.8414, 0.181, 0.6702], ["O", 0.0752, 0.7142, 0.7803], ["O", 0.3011, 0.0438, 0.9095], ["O", 0.8559, 0.1727, 0.9619], ["Ti", 0.5309, 0.1878, 0.7006], ["O", 0.113, 0.1785, 0.904], ["O", 0.4979, 0.0043, 0.6701], ["Zr", 0.1959, 0.9533, 0.707], ["Zr", 0.8365, 0.5287, 0.7026], ["O", 0.2879, 0.8258, 0.7257], ["O", 0.5413, 0.8371, 0.8369], ["O", 0.8409, 0.6575, 0.6683], ["Ti", 0.4599, 0.1584, 0.9362], ["Ti", 0.1604, 0.6162, 0.8119], ["O", 0.6606, 0.875, 0.7281], ["O", 0.5841, 0.8138, 0.8961], ["O", 0.5233, 0.6215, 0.7917]]}, "structure_after_r2scan": {"lattice_angstrom": [[9.228, 5.328, 0.0], [-9.228, 5.328, 0.0], [0.0, 0.0, 43.322]], "sites_fractional": [["Si", 0.9951, 0.4965, 0.6324], ["Si", 0.1654, 0.8327, 0.6314], ["Si", 0.9962, 0.9951, 0.6327], ["Si", 0.1665, 0.3333, 0.6335], ["Si", 0.3354, 0.6692, 0.6335], ["Si", 0.3354, 0.1603, 0.635], ["Si", 0.4981, 0.4969, 0.6321], ["Si", 0.6647, 0.8305, 0.6322], ["Si", 0.4986, 0.9978, 0.6319], ["Si", 0.6661, 0.3326, 0.6323], ["Si", 0.8341, 0.6663, 0.6315], ["Si", 0.8323, 0.166, 0.6322], ["C", 0.165, 0.6639, 0.6191], ["C", 0.3331, 0.9977, 0.6175], ["C", 0.1677, 0.1646, 0.6206], ["C", 0.3325, 0.4999, 0.6189], ["C", 0.5006, 0.8331, 0.6177], ["C", 0.4979, 0.3296, 0.6188], ["C", 0.6657, 0.6646, 0.6181], ["C", 0.8315, 0.9985, 0.6183], ["C", 0.6656, 0.1659, 0.6182], ["C", 0.8313, 0.4987, 0.6177], ["C", 0.9991, 0.8321, 0.6171], ["C", 1.0, 0.3324, 0.618], ["Si", 0.1664, 0.6658, 0.5749], ["Si", 0.3334, 1.0, 0.5744], ["Si", 0.1673, 0.1662, 0.5755], ["Si", 0.3328, 0.5, 0.5749], ["Si", 0.5001, 0.8333, 0.5744], ["Si", 0.4992, 0.3321, 0.5748], ["Si", 0.6664, 0.6663, 0.5745], ["Si", 0.8328, 0.9997, 0.5746], ["Si", 0.6664, 0.1665, 0.5745], ["Si", 0.8328, 0.4997, 0.5743], ["Si", 0.9997, 0.8331, 0.5741], ["Si", 0.0002, 0.3333, 0.5745], ["C", 0.1667, 0.5, 0.56], ["C", 0.3333, 0.8333, 0.56], ["C", 0.1667, 1.0, 0.56], ["C", 0.3333, 0.3333, 0.56], ["C", 0.5, 0.6667, 0.56], ["C", 0.5, 0.1667, 0.56], ["C", 0.6667, 0.5, 0.56], ["C", 0.8333, 0.8333, 0.56], ["C", 0.6667, 1.0, 0.56], ["C", 0.8333, 0.3333, 0.56], ["C", 0.0, 0.6667, 0.56], ["C", 0.0, 0.1667, 0.56], ["Si", 0.1667, 0.5, 0.5163], ["Si", 0.3333, 0.8333, 0.5163], ["Si", 0.1667, 1.0, 0.5163], ["Si", 0.3333, 0.3333, 0.5163], ["Si", 0.5, 0.6667, 0.5163], ["Si", 0.5, 0.1667, 0.5163], ["Si", 0.6667, 0.5, 0.5163], ["Si", 0.8333, 0.8333, 0.5163], ["Si", 0.6667, 1.0, 0.5163], ["Si", 0.8333, 0.3333, 0.5163], ["Si", 0.0, 0.6667, 0.5163], ["Si", 0.0, 0.1667, 0.5163], ["C", 0.1667, 0.6667, 0.5018], ["C", 0.3333, 0.0, 0.5018], ["C", 0.1667, 0.1667, 0.5018], ["C", 0.3333, 0.5, 0.5018], ["C", 0.5, 0.8333, 0.5018], ["C", 0.5, 0.3333, 0.5018], ["C", 0.6667, 0.6667, 0.5018], ["C", 0.8333, 0.0, 0.5018], ["C", 0.6667, 0.1667, 0.5018], ["C", 0.8333, 0.5, 0.5018], ["C", 0.0, 0.8333, 0.5018], ["C", 0.0, 0.3333, 0.5018], ["Si", 0.1667, 0.6667, 0.4582], ["Si", 0.3333, 0.0, 0.4582], ["Si", 0.1667, 0.1667, 0.4582], ["Si", 0.3333, 0.5, 0.4582], ["Si", 0.5, 0.8333, 0.4582], ["Si", 0.5, 0.3333, 0.4582], ["Si", 0.6667, 0.6667, 0.4582], ["Si", 0.8333, 0.0, 0.4582], ["Si", 0.6667, 0.1667, 0.4582], ["Si", 0.8333, 0.5, 0.4582], ["Si", 0.0, 0.8333, 0.4582], ["Si", 0.0, 0.3333, 0.4582], ["C", 1.0, 0.5, 0.4438], ["C", 0.1667, 0.8333, 0.4438], ["C", 0.0, 0.0, 0.4438], ["C", 0.1667, 0.3333, 0.4438], ["C", 0.3333, 0.6667, 0.4438], ["C", 0.3333, 0.1667, 0.4438], ["C", 0.5, 0.5, 0.4438], ["C", 0.6667, 0.8333, 0.4438], ["C", 0.5, 1.0, 0.4438], ["C", 0.6667, 0.3333, 0.4438], ["C", 0.8333, 0.6667, 0.4438], ["C", 0.8333, 0.1667, 0.4438], ["Si", 1.0, 0.5, 0.4001], ["Si", 0.1667, 0.8333, 0.4001], ["Si", 0.0, 0.0, 0.4001], ["Si", 0.1667, 0.3333, 0.4001], ["Si", 0.3333, 0.6667, 0.4001], ["Si", 0.3333, 0.1667, 0.4001], ["Si", 0.5, 0.5, 0.4001], ["Si", 0.6667, 0.8333, 0.4001], ["Si", 0.5, 1.0, 0.4001], ["Si", 0.6667, 0.3333, 0.4001], ["Si", 0.8333, 0.6667, 0.4001], ["Si", 0.8333, 0.1667, 0.4001], ["C", 0.1667, 0.6667, 0.3855], ["C", 0.3333, 0.0, 0.3855], ["C", 0.1667, 0.1667, 0.3855], ["C", 0.3333, 0.5, 0.3855], ["C", 0.5, 0.8333, 0.3855], ["C", 0.5, 0.3333, 0.3855], ["C", 0.6667, 0.6667, 0.3855], ["C", 0.8333, 0.0, 0.3855], ["C", 0.6667, 0.1667, 0.3855], ["C", 0.8333, 0.5, 0.3855], ["C", 0.0, 0.8333, 0.3855], ["C", 0.0, 0.3333, 0.3855], ["H", 0.1667, 0.6667, 0.3608], ["H", 0.3333, 0.0, 0.3608], ["H", 0.1667, 0.1667, 0.3608], ["H", 0.3333, 0.5, 0.3608], ["H", 0.5, 0.8333, 0.3608], ["H", 0.5, 0.3333, 0.3608], ["H", 0.6667, 0.6667, 0.3608], ["H", 0.8333, 0.0, 0.3608], ["H", 0.6667, 0.1667, 0.3608], ["H", 0.8333, 0.5, 0.3608], ["H", 0.0, 0.8333, 0.3608], ["H", 0.0, 0.3333, 0.3608], ["Si", 0.9987, 0.499, 0.9996], ["Si", 0.1654, 0.8345, 0.0006], ["Si", 0.0024, 0.0029, 0.0013], ["Si", 0.168, 0.3388, 0.9982], ["Si", 0.3339, 0.6686, 0.9994], ["Si", 0.3348, 0.1683, 0.0017], ["Si", 0.5004, 0.5004, 0.0007], ["Si", 0.6649, 0.831, 0.9992], ["Si", 0.5006, 0.0038, 0.9986], ["Si", 0.6671, 0.3329, 0.9997], ["Si", 0.8329, 0.6686, 0.0008], ["Si", 0.8377, 0.1667, 0.0004], ["C", 0.1658, 0.6671, 0.0137], ["C", 0.3333, 0.9998, 0.0147], ["C", 0.1679, 0.1711, 0.0139], ["C", 0.3339, 0.5018, 0.0142], ["C", 0.5004, 0.8363, 0.0132], ["C", 0.502, 0.3345, 0.0149], ["C", 0.667, 0.6672, 0.0149], ["C", 0.833, 0.9985, 0.014], ["C", 0.6693, 0.167, 0.0139], ["C", 0.8331, 0.5011, 0.0138], ["C", 0.9999, 0.8352, 0.0152], ["C", 0.0012, 0.3346, 0.0146], ["Si", 0.1664, 0.6665, 0.0577], ["Si", 0.3334, 0.9995, 0.0581], ["Si", 0.1668, 0.168, 0.0579], ["Si", 0.3329, 0.5, 0.0578], ["Si", 0.5, 0.834, 0.0574], ["Si", 0.5007, 0.3337, 0.0582], ["Si", 0.6667, 0.6668, 0.0582], ["Si", 0.8328, 0.9993, 0.058], ["Si", 0.6671, 0.1664, 0.0577], ["Si", 0.833, 0.4999, 0.0578], ["Si", 0.9998, 0.8336, 0.0585], ["Si", 0.0005, 0.3337, 0.0579], ["C", 0.1667, 0.5, 0.0725], ["C", 0.3333, 0.8333, 0.0725], ["C", 0.1667, 1.0, 0.0725], ["C", 0.3333, 0.3333, 0.0725], ["C", 0.5, 0.6667, 0.0725], ["C", 0.5, 0.1667, 0.0725], ["C", 0.6667, 0.5, 0.0725], ["C", 0.8333, 0.8333, 0.0725], ["C", 0.6667, 1.0, 0.0725], ["C", 0.8333, 0.3333, 0.0725], ["C", 0.0, 0.6667, 0.0725], ["C", 0.0, 0.1667, 0.0725], ["Si", 0.1667, 0.5, 0.1162], ["Si", 0.3333, 0.8333, 0.1162], ["Si", 0.1667, 1.0, 0.1162], ["Si", 0.3333, 0.3333, 0.1162], ["Si", 0.5, 0.6667, 0.1162], ["Si", 0.5, 0.1667, 0.1162], ["Si", 0.6667, 0.5, 0.1162], ["Si", 0.8333, 0.8333, 0.1162], ["Si", 0.6667, 1.0, 0.1162], ["Si", 0.8333, 0.3333, 0.1162], ["Si", 0.0, 0.6667, 0.1162], ["Si", 0.0, 0.1667, 0.1162], ["C", 0.1667, 0.6667, 0.1308], ["C", 0.3333, 0.0, 0.1308], ["C", 0.1667, 0.1667, 0.1308], ["C", 0.3333, 0.5, 0.1308], ["C", 0.5, 0.8333, 0.1308], ["C", 0.5, 0.3333, 0.1308], ["C", 0.6667, 0.6667, 0.1308], ["C", 0.8333, 0.0, 0.1308], ["C", 0.6667, 0.1667, 0.1308], ["C", 0.8333, 0.5, 0.1308], ["C", 0.0, 0.8333, 0.1308], ["C", 0.0, 0.3333, 0.1308], ["Si", 0.1667, 0.6667, 0.1744], ["Si", 0.3333, 0.0, 0.1744], ["Si", 0.1667, 0.1667, 0.1744], ["Si", 0.3333, 0.5, 0.1744], ["Si", 0.5, 0.8333, 0.1744], ["Si", 0.5, 0.3333, 0.1744], ["Si", 0.6667, 0.6667, 0.1744], ["Si", 0.8333, 0.0, 0.1744], ["Si", 0.6667, 0.1667, 0.1744], ["Si", 0.8333, 0.5, 0.1744], ["Si", 0.0, 0.8333, 0.1744], ["Si", 0.0, 0.3333, 0.1744], ["C", 1.0, 0.5, 0.1888], ["C", 0.1667, 0.8333, 0.1888], ["C", 0.0, 0.0, 0.1888], ["C", 0.1667, 0.3333, 0.1888], ["C", 0.3333, 0.6667, 0.1888], ["C", 0.3333, 0.1667, 0.1888], ["C", 0.5, 0.5, 0.1888], ["C", 0.6667, 0.8333, 0.1888], ["C", 0.5, 1.0, 0.1888], ["C", 0.6667, 0.3333, 0.1888], ["C", 0.8333, 0.6667, 0.1888], ["C", 0.8333, 0.1667, 0.1888], ["Si", 1.0, 0.5, 0.2325], ["Si", 0.1667, 0.8333, 0.2325], ["Si", 0.0, 0.0, 0.2325], ["Si", 0.1667, 0.3333, 0.2325], ["Si", 0.3333, 0.6667, 0.2325], ["Si", 0.3333, 0.1667, 0.2325], ["Si", 0.5, 0.5, 0.2325], ["Si", 0.6667, 0.8333, 0.2325], ["Si", 0.5, 1.0, 0.2325], ["Si", 0.6667, 0.3333, 0.2325], ["Si", 0.8333, 0.6667, 0.2325], ["Si", 0.8333, 0.1667, 0.2325], ["C", 0.1667, 0.6667, 0.247], ["C", 0.3333, 0.0, 0.247], ["C", 0.1667, 0.1667, 0.247], ["C", 0.3333, 0.5, 0.247], ["C", 0.5, 0.8333, 0.247], ["C", 0.5, 0.3333, 0.247], ["C", 0.6667, 0.6667, 0.247], ["C", 0.8333, 0.0, 0.247], ["C", 0.6667, 0.1667, 0.247], ["C", 0.8333, 0.5, 0.247], ["C", 0.0, 0.8333, 0.247], ["C", 0.0, 0.3333, 0.247], ["H", 0.1667, 0.6667, 0.2717], ["H", 0.3333, 0.0, 0.2717], ["H", 0.1667, 0.1667, 0.2717], ["H", 0.3333, 0.5, 0.2717], ["H", 0.5, 0.8333, 0.2717], ["H", 0.5, 0.3333, 0.2717], ["H", 0.6667, 0.6667, 0.2717], ["H", 0.8333, 0.0, 0.2717], ["H", 0.6667, 0.1667, 0.2717], ["H", 0.8333, 0.5, 0.2717], ["H", 0.0, 0.8333, 0.2717], ["H", 0.0, 0.3333, 0.2717], ["O", 0.4269, 0.6223, 0.727], ["Zr", 0.6832, 0.9961, 0.8726], ["Zr", 0.5687, 0.6544, 0.9308], ["O", 0.8424, 0.6837, 0.9622], ["O", 0.6544, 0.2623, 0.9045], ["O", 0.6612, 0.8237, 0.6707], ["Zr", 0.4784, 0.9663, 0.8177], ["O", 0.8608, 0.0081, 0.782], ["O", 0.4725, 0.1137, 0.7892], ["Zr", 0.3913, 0.6962, 0.8707], ["O", 0.7943, 0.246, 0.7762], ["O", 0.1639, 0.8424, 0.6687], ["O", 0.3798, 0.1143, 0.7294], ["O", 0.3989, 0.3274, 0.7918], ["Zr", 0.846, 0.7809, 0.8723], ["O", 0.8218, 0.1228, 0.906], ["O", 0.434, 0.3865, 0.7363], ["O", 0.013, 0.8003, 0.8454], ["Zr", 0.494, 0.8342, 0.7023], ["O", 0.1195, 0.0085, 0.7872], ["Ti", 0.5195, 0.5335, 0.71], ["O", 0.821, 0.94, 0.8506], ["Ti", 0.2912, 0.1904, 0.8862], ["O", 0.0064, 0.7137, 0.7206], ["O", 0.5061, 0.5073, 0.9633], ["O", 0.1462, 0.8359, 0.9627], ["O", 0.159, 0.2831, 0.7639], ["O", 0.9893, 0.4732, 0.8226], ["Ti", 0.0284, 0.8249, 0.802], ["Zr", 0.3455, 0.4741, 0.7674], ["O", 0.2213, 0.5762, 0.7715], ["O", 0.0241, 0.7844, 0.9025], ["O", 0.9788, 0.9745, 0.6701], ["O", 0.2492, 0.0636, 0.8558], ["O", 0.5808, 0.9152, 0.7842], ["O", 0.4501, 0.3098, 0.9142], ["O", 0.5845, 0.0485, 0.7218], ["O", 0.3285, 0.6646, 0.9617], ["O", 0.4944, 0.4899, 0.6698], ["O", 0.9822, 0.465, 0.7273], ["Zr", 0.5634, 0.466, 0.8213], ["Ti", 0.6095, 0.4003, 0.8875], ["O", 0.3457, 0.1696, 0.9643], ["Zr", 0.2172, 0.8716, 0.8754], ["O", 0.2291, 0.6949, 0.8942], ["Ti", 0.9584, 0.0902, 0.9272], ["Zr", 0.6966, 0.8179, 0.8066], ["O", 0.2847, 0.5586, 0.8341], ["O", 0.4506, 0.9371, 0.8698], ["O", 0.2618, 0.8005, 0.8285], ["Zr", 0.1853, 0.5176, 0.931], ["O", 0.694, 0.5933, 0.902], ["Zr", 0.83, 0.3068, 0.9324], ["Ti", 0.9948, 0.828, 0.9417], ["O", 0.6794, 0.6644, 0.8426], ["Zr", 0.9946, 0.3105, 0.6975], ["O", 0.9703, 0.4798, 0.6704], ["Ti", 0.4958, 0.2631, 0.765], ["Ti", 0.1193, 0.6541, 0.7423], ["O", 0.1626, 0.351, 0.9603], ["Zr", 0.7832, 0.3296, 0.8151], ["O", 0.7144, 0.6211, 0.7192], ["Ti", 0.0398, 0.0904, 0.7619], ["O", 0.3561, 0.6921, 0.6707], ["O", 0.498, 0.0265, 0.9608], ["O", 0.0086, 0.0029, 0.9626], ["O", 0.7031, 0.4199, 0.8493], ["O", 0.6793, 0.1287, 0.837], ["O", 0.9923, 0.4865, 0.9615], ["O", 0.6636, 0.4014, 0.7893], ["Zr", 0.8331, 0.8399, 0.7018], ["O", 0.6473, 0.3277, 0.7271], ["O", 0.6588, 0.8167, 0.9616], ["O", 0.3503, 0.1428, 0.6731], ["O", 0.0337, 0.9695, 0.7277], ["O", 0.9285, 0.1527, 0.729], ["O", 0.6686, 0.3349, 0.6709], ["O", 0.158, 0.3392, 0.6716], ["O", 0.8478, 0.7565, 0.7927], ["Zr", 0.7362, 0.0666, 0.7537], ["O", 0.3687, 0.5513, 0.9064], ["O", 0.4442, 0.3566, 0.8603], ["O", 0.6666, 0.3209, 0.9617], ["O", 0.0021, 0.4061, 0.907], ["O", 0.8797, 0.904, 0.9135], ["O", 0.8381, 0.1763, 0.67], ["O", 0.0823, 0.7052, 0.7806], ["O", 0.3129, 0.0397, 0.9092], ["O", 0.8545, 0.1667, 0.962], ["Ti", 0.5305, 0.1714, 0.7002], ["O", 0.1209, 0.1712, 0.9037], ["O", 0.5005, 0.9994, 0.6702], ["Zr", 0.1971, 0.9433, 0.7074], ["Zr", 0.8303, 0.5127, 0.7028], ["O", 0.2852, 0.8104, 0.7245], ["O", 0.5489, 0.8259, 0.837], ["O", 0.8374, 0.667, 0.6696], ["Ti", 0.4661, 0.1565, 0.9375], ["Ti", 0.1704, 0.6045, 0.8115], ["O", 0.6891, 0.8718, 0.7262], ["O", 0.5904, 0.8035, 0.8957], ["O", 0.5335, 0.611, 0.7918]]}, "definitions": "The barrier for holes is the channel's valence edge less the insulator's, and that for electrons is the insulator's conduction edge less the channel's. By our own rule, the glass's valence edge passes over one filled level for every 20 anions, which in oxides usually puts it 0.2 to 0.7 eV under the highest, and with nitrogen can put it further. Its conduction edge passes over up to as many empty levels that are spread over fewer than ten atoms.", "run_times": ["r²SCAN and HSE06 on the channel's crystal (8 atoms): 8 s on 16 vCPUs (Intel Xeon).", "melt, quench and vibrations of the glass with PET-MAD, 6 runs (105 atoms): 2,204 to 2,506 s each on 4 vCPUs (AMD EPYC).", "r²SCAN relaxation of the glass in the DFT code, 6 runs (105 atoms): 229 to 558 s each on 16 vCPUs (AMD EPYC).", "levels of the glass in the DFT code, once with HSE06 and twice with dielectric-dependent PBE0, 6 runs (105 atoms): 241 to 384 s each on 16 vCPUs (AMD EPYC).", "melt and quench of the insulator on the channel with PET-MAD, 10 runs (270 atoms): 1,006 to 1,803 s each on 16 vCPUs (AMD EPYC, Intel Xeon).", "r²SCAN relaxation of the stack in the DFT code, 10 runs (366 atoms): 230 to 460 s each on 16 vCPUs (AMD EPYC, Intel Xeon)."]}